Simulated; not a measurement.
{"formula": "Ag2VO2(AsO4)", "space_group": "P-1", "property": "point defect", "of": {"defect": "N on O's site", "site": ["O", "2i", 0.3963, 0.6191, 0.3075]}, "method": {"name": "DD-RSH-CAM supercell at one k-point, with the atoms held where r²SCAN left them after a search in PBEsol, and corrected for its size", "program": "VASP 6.6.1, with our DFT code for the band gap and the permittivities, and pydefect 0.10.1 for the correction", "known_error": "Four deep acceptors' levels were 0.4 to 1.2 eV deeper than measured."}, "notes": ["VASP then ran DD-RSH-CAM on four of the defect's structures and on the perfect cell, with the atoms held. Those are the states that were stable in r²SCAN or might become so, and the hybrid hasn't tested any other charge. The valence-band top is the perfect cell's highest level, moved by r²SCAN's step from its k-point to the true top, and the gap of 4.2 eV is DD-RSH-CAM's by our DFT code. DD-RSH-CAM's share of exact exchange falls from 100% at short range to 21% at long range, which is the inverse of the crystal's electronic permittivity, and is half way between at 0.3 Å. Where a band edge is made of d levels whose shell isn't full, DD-RSH-CAM's gap can be far too wide: by 1 to 3 eV in the monoxides from MnO to NiO (Liu et al., 2020, J. Phys.: Condens. Matter 32, 015502). In our tests it is 0.7 eV too wide in TiO₂, whose shell is empty, and in LiCoO₂, whose cobalt has no moment, it is 6.5 eV where HSE06 gives 4.2.", "Each charge's spin was chosen at a k-point that splits degenerate levels, and in PBEsol unless another came close there, so a higher one may be the true one. Only the nearest neighbours are listed, so longer bonds may be left out.", "The remaining notes are on the crystal's structure and ground state.", "r²SCAN puts Cu's and Ag's filled d levels too high, so such a compound's gap is typically 0.8 to 1.5 eV too narrow, and can close."], "caution": "Some of these results are doubtful; see the notes after them.", "structure": {"cell": {"a": 6.424, "b": 6.376, "c": 7.098, "alpha": 92.69, "beta": 115.85, "gamma": 89.47}, "sites": [["Ag", "2i", 0.1098, 0.3851, 0.2106], ["Ag", "2i", 0.3136, 0.5956, 0.6514], ["V", "2i", 0.1196, 0.08, 0.7296], ["As", "2i", 0.3461, 0.8504, 0.1906], ["O", "2i", 0.0022, 0.7952, 0.4999], ["O", "2i", 0.1653, 0.9966, 0.2579], ["O", "2i", 0.2103, 0.2685, 0.9083], ["O", "2i", 0.2259, 0.8114, 0.926], ["O", "2i", 0.3963, 0.6191, 0.3075], ["O", "2i", 0.4075, 0.0053, 0.7201]], "relaxed_in": "r²SCAN", "starting_structure": "a calculated one from the Materials Project"}, "values": {"host_band_gap_eV": 4.23, "stable_charges": [1, 0, -1], "transition_levels": [{"charges": "+1/0", "above_valence_band_eV": 1.11, "below_conduction_band_eV": 3.12}, {"charges": "0/-1", "above_valence_band_eV": 2.31, "below_conduction_band_eV": 1.92}]}, "ground_state": {"method": "r²SCAN", "program": "our DFT code", "energy_above_hull_meV_per_atom": 1, "magnetic_order": "none"}, "notes_on_the_results": {"notes": ["Charges from +1 to −1 were calculated, in a supercell of 100 atoms whose images lie 9.8 Å apart. There, at one mean-value k-point, away from Γ, VASP relaxed eleven defect structures with PBEsol, and then, with r²SCAN, the best at each charge that the defect held. A relaxation stops, often at its first step in the second functional, once it is predicted to gain under 4 meV more in the first or 8 meV in the second, and that gain is counted. One that runs out of steps may have up to 50 meV left. The size correction (after Kumagai and Oba) uses a static permittivity of 9 to 27 by axis. Of three sites it is on the one that is lowest at a charge of −1, by 0.33 and 0.38 eV in PBEsol. Its other charges were started only there, and on another site its levels may differ. Of the six sites that O has, only three were calculated.", "As the Fermi level rises through the gap, the defect's charge goes from +1 to 0, then −1. (+1/0) lies 1.11 eV above the valence-band top and 3.12 eV below the conduction-band bottom. (0/−1) lies 2.31 eV above the valence-band top and 1.92 eV below the conduction-band bottom.", "Counting from the valence-band top, the study from r²SCAN's energies, in HSE06's gap of 2.9 eV, has (+1/0) at 0.87 eV; (0/−1) at 1.54 eV. That puts (+1/0) 2.03 eV and (0/−1) 1.37 eV below HSE06's conduction-band bottom.", "At a charge of −1, it has 1 As at 1.72 Å and 3 Ag at 2.12 to 2.35 Å, where O had 1 As at 1.68 Å and 2 Ag at 2.22 Å. At a charge of 0, with one unpaired electron and 56% of the atoms' spin on one N, it has 1 As at 1.78 Å and 3 Ag at 2.11 to 2.28 Å, where O had 1 As at 1.68 Å and 2 Ag at 2.22 Å. At a charge of +1, with two unpaired electrons and 42% of the atoms' spin on one N, it has 1 As at 1.82 Å and 3 Ag at 2.09 to 2.29 Å, where O had 1 As at 1.68 Å and 2 Ag at 2.22 Å.", "At a charge of +1, DD-RSH-CAM leaves a force of 2.5 eV/Å, net of any in the perfect cell, on an atom, so that state might gain up to some tenths of an eV by relaxing.", "The remaining notes are on the crystal's structure and ground state.", "The crystal's relaxation moved far from the starting structure."]}, "run_times": {"this_property": ["Our DFT code, r²SCAN DFPT permittivity and Born charges with their ground state (20 atoms, 72 k-points, further k-points of its own for the field's response): 48 s on 16 vCPUs (AMD EPYC).", "Our DFT code, RPA@r²SCAN dielectric matrix at one q-point with its ground state (20 atoms, 4 k-points, 1,090 empty bands, 150 eV screening cutoff): 27 s on 16 vCPUs (AMD EPYC).", "Our DFT code, DD-RSH-CAM single point (20 atoms, 36 k-points): 1.7 min on 16 vCPUs (AMD EPYC).", "Our DFT code, DD-RSH-CAM's screened stand-in single point with band energies (20 atoms, 36 k-points, bands at 8 k-points): 4.8 min on 16 vCPUs (AMD EPYC).", "Our DFT code, r²SCAN single point (20 atoms, 36 k-points): 11 s on 4 vCPUs (AMD EPYC).", "Our DFT code, HSE06 single point with band energies (20 atoms, 36 k-points, bands at 8 k-points): 3.4 min on 16 vCPUs (AMD EPYC).", "Our DFT code, r²SCAN single point with band energies (20 atoms, 72 k-points, bands at 4 k-points): 10 s on 16 vCPUs (AMD EPYC).", "Our DFT code, r²SCAN DFPT Γ-point phonons, permittivity and Born charges with their ground state (20 atoms, 72 k-points, further k-points of its own for the field's response): 2.2 min on 16 vCPUs (AMD EPYC).", "Our DFT code, r²SCAN DFPT Γ-point phonons with their ground state (20 atoms, 240 k-points): 4.2 min on 16 vCPUs (AMD EPYC).", "pydefect, finite-size charge corrections, 19 runs: 2 to 5 s each on 4 vCPUs (AMD EPYC), summing to 57 s.", "Its runs, timed or not, include those on the perfect crystal, and the semilocal search for the defect's structures."]}}